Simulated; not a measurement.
{"title": "On β-Si₃N₄(0001) with 6.0 F and 6.0 NH per nm², one Si atom takes 1 dmae in exchange for the surface's halide", "sort": "ligand exchange", "process": "A model of a step in thermal atomic layer etching. Materials and reagents are varied systematically, so this pair needn't be a known or workable etch.", "surface": "β-Si₃N₄(0001) with 6.0 F and 6.0 NH per nm². The reacting atom is one of the top Si atoms, chosen for its bonds to F. It starts with 3 N and 1 F as neighbours, of which 1 F is terminal.", "notation": "Each energy is that of its equation's right side less the left, so it's negative where energy is released. What isn't in square brackets is a gas. dmae is 2-dimethylaminoethoxide.", "series": [{"series": "On fluorides and fluorinated surfaces, a metal atom takes 1 dmae in exchange for the surface's halide", "what_changes": "the surface", "here": "β-Si₃N₄(0001) with 6.0 F and 6.0 NH per nm²"}, {"series": "On β-Si₃N₄(0001) with 6.0 F and 6.0 NH per nm², one Si atom takes 1 of an anionic ligand in exchange for the surface's halide", "what_changes": "the ligand", "here": "dmae"}], "method": {"slab": "The slab was cut from the bulk crystal, with five atomic planes. Its lowest layers are held at the bulk's places, and their cut bonds are capped with H. Its top was annealed with the learned potential PET-MAD-S 1.6, and r²SCAN+rVV10 then chose among several forms. For this record DFT relaxed all but the 60 held atoms of the slab's 141 (Si₄₅N₆₀H₂₇F₉), in a periodic cell of 13.16 by 13.16 Å at 120° (1.50 nm²) that is 27.5 Å high.", "dft": "Plane-wave PAW DFT in our DFT code, with a cutoff of 570 eV (around which the plane waves fade out), the Γ point alone, Gaussian smearing of 0.02 eV and a dipole correction. Each gas is one molecule in a box, at the same cutoff. Structures were converged on r²SCAN+rVV10's own forces, to 0.03 eV/Å unless a doubt says otherwise, by our optimiser, in which a learned potential only chooses the next point. Each energy is then a single point with a search for lower electronic states, magnetic ones included. The values in HSE06-D3(BJ), rev-vdW-DF2, RPBE and ωB97M-V are such single points on r²SCAN+rVV10's structures, and not those methods' own minima or saddles. RPBE has no dispersion term, so can put a state that dispersion binds, as it does a large adsorbed molecule, far too high.", "search": "Each changed surface was searched with the potential PET-MAD-S 1.6, learned from r²SCAN without spin, with D3(BJ) added, in 144 relaxations from random starts, short hot dynamics, ligands placed anew and hops of anions. Only forms in which every ligand is whole and bonded to the reacting atom, and no other metal atom has moved by over 1.6 Å, were counted. None was counted in which a bridge between two other Si has opened. Molecules' shapes and spins were searched with the learned potential OrbMol-v2. DFT relaxed the lowest one or few of each, and its own lowest is given. A lower form may exist."}, "known_errors": ["This sort missed our check against the temperatures at which chlorosilanes and TiCl₄ begin to etch fluoride powders, which tests only an order. Over 17 cases, the energy of an atom's whole removal from one flat face in r²SCAN+rVV10 put 28 of 38 like pairs (74%) in the measured order, where the mark was 75% and chance gives 50%. Those cases rest on seven slabs, and no other ligand or sort of surface was tested.", "A search with twice the effort and another seed led DFT to a form of one of the changed surfaces over 0.1 eV lower in 11 of 46 repeated cases (by up to 1.33 eV). Those repeats were made without any deeper search. On halides, slabs with 1.5 to 2.1 times the atoms changed 12 cases' energies by 0.076 eV on average (2.1% of their mean size), and by at most 0.22. VASP, on the same structures and where it found the same total moments, changed 26 cases' energies by 0.035 eV on average (1.3% of their mean size), and by at most 0.18. A finer k-mesh changed 24 cases' energies by 0.007 eV on average (0.2% of their mean size), and by at most 0.08.", "With two or more ligands on the atom, one search alone can miss a far lower form. ", "Molecules and crystals passed our check of the changes between like cases, against measured or tabulated enthalpies, which include the vibrations that these energies lack. r²SCAN+rVV10's mean errors, with their shares of the enthalpies' mean size, were 0.17 eV (5%) for 19 sublimations of halides, 0.10 eV (9%) for 13 gaseous dimers and adducts, 0.31 eV (33%) for 9 gas reactions that each exchange two to four F for Cl (half of it from InF₃ alone) and 0.33 eV (35%) for 4 reactions that form gaseous acetylacetonates. In the first two groups its values mostly lie above the enthalpies. On r²SCAN+rVV10's structures the four shares were 4, 8, 50 and 52% in HSE06-D3(BJ); 11, 10, 39 and 46% in rev-vdW-DF2; 43, 42, 41 and 53% in RPBE; 4, 5, 35 and 24% in ωB97M-V.", "Energies are electronic ones, extrapolated to no smearing, with no zero-point, thermal or entropy terms and no spin–orbit coupling. They hold for this slab and coverage, and the slab's size wasn't varied for this case.", "These are differences between minima. No barrier was calculated, nor any decomposition of the ligands, and each gas is the one written molecule, though some would condense or form larger ones."], "values": [{"quantity": "energy to take up the last ligand from its acid", "definition": "[the starting surface] + Hdmae → [the surface with 1 dmae on its Si atom and 1 F fewer] + HF", "eV": {"r²SCAN+rVV10": 0.13, "HSE06-D3(BJ)": 0.01, "rev-vdW-DF2": 0.1, "RPBE": 0.78, "ωB97M-V": 0.01}, "agreement": "The 4 methods with dispersion agree on the sign, and span 0.12 eV, or 92% of r²SCAN+rVV10's value. RPBE, without dispersion, has the same sign as r²SCAN+rVV10."}], "states": {"about": "All of these are r²SCAN+rVV10's, unless a key names another method. An atom's number is its place in the cell, and a bonded neighbour is any atom within about 1.3 times the sum of the covalent radii. A slab's gap and edges are those of the whole thin slab at its k-points, surface states and underside included, so they aren't the material's own. The dipole is the whole cell's, and is positive where its positive end is on top. Numbers differ from state to state. Positions are those of the reacting atom, its ligands and their bonded neighbours, or of the atoms around a vacancy, with the vacuum along +z.", "each": [{"state": "the starting surface", "formula": "Si₄₅N₆₀H₂₇F₉", "bonded_neighbours_Å": {"Si85": "F133 1.59, N99 1.69, N94 1.71, N79 1.72"}, "bonds_that_tie_it_to_the_surface_Å": {"Si85": [1.69, 1.71, 1.72]}, "bader_charges_e": {"Si85": 3.27}, "gap_eV": {"r²SCAN+rVV10": 4.66, "HSE06-D3(BJ)": 5.05}, "band_edges_from_the_vacuum_eV": {"r²SCAN+rVV10": {"highest_filled": -6.26, "lowest_empty": -1.6}, "HSE06-D3(BJ)": {"highest_filled": -6.92, "lowest_empty": -1.87}}, "dipole_e_Å": -0.94, "positions_Å": "N79 2.00 1.40 11.54; Si85 1.55 2.22 12.98; N94 2.19 3.80 13.13; N99 -0.14 2.35 12.94; F133 2.05 1.40 14.25"}, {"state": "the surface with 1 dmae on its Si atom and 1 F fewer", "formula": "Si₄₅C₄H₃₇N₆₁OF₈", "other_starts_relaxed_by_dft_lie_higher_by_eV": [0.09, 0.11], "bonded_neighbours_Å": {"Si85": "O141 1.63, N99 1.70, N79 1.73, N94 1.73"}, "bonds_that_tie_it_to_the_surface_Å": {"Si85": [1.7, 1.73, 1.73]}, "ligands'_bonds_to_metal_atoms_Å": ["dmae: O141–Si85 1.63"], "rise_from_its_starting_place_Å": 0.02, "bader_charges_e": {"Si85": 3.25, "O141": -1.43, "N144": -1.03, "sum over the ligands": -0.8}, "gap_eV": {"r²SCAN+rVV10": 4.49, "HSE06-D3(BJ)": 4.93}, "band_edges_from_the_vacuum_eV": {"r²SCAN+rVV10": {"highest_filled": -5.55, "lowest_empty": -1.06}, "HSE06-D3(BJ)": {"highest_filled": -6.24, "lowest_empty": -1.31}}, "dipole_e_Å": -0.49, "positions_Å": "N79 1.99 1.39 11.55; Si85 1.54 2.21 13.00; N94 2.19 3.80 13.14; N99 -0.15 2.39 12.93; O141 2.03 1.33 14.29; C142 1.98 1.78 15.64; C143 2.95 0.94 16.45; N144 4.34 1.13 16.04; C145 4.87 2.38 16.56; C146 5.15 0.01 16.51; H147 0.97 1.65 16.04; H148 2.23 2.84 15.69; H149 2.69 -0.11 16.30; H150 2.81 1.16 17.52; H151 4.28 3.23 16.22; H152 5.89 2.52 16.20; H153 4.88 2.39 17.67; H154 5.12 -0.09 17.60; H155 4.78 -0.92 16.07; H156 6.18 0.16 16.20"}, {"state": "Hdmae", "formula": "C₄H₁₁NO", "bonded_neighbours_Å": {"H1": "O2 0.97"}, "bader_charges_e": {"H1": 0.57, "O2": -1.14, "N5": -1.05}}, {"state": "HF", "formula": "HF", "bonded_neighbours_Å": {"H1": "F2 0.92"}, "bader_charges_e": {"H1": 0.72, "F2": -0.72}}]}, "notes_on_the_results": {"doubts": ["The crystal's own narrow channels run straight through the slab, to its held back. Its lowest empty level lies at its back."]}, "run_times": ["r²SCAN+rVV10 relaxation in our DFT code, with the learned potential PET-MAD choosing the steps, 4 runs (141 to 156 atoms): 59 to 96 s each on 16 vCPUs (AMD EPYC, Intel Xeon).", "r²SCAN+rVV10 single point in our DFT code, with a search for lower electronic states, 4 runs (141 to 156 atoms): 74 to 223 s each on 16 vCPUs (AMD EPYC, Intel Xeon).", "search for low forms with the learned potential PET-MAD and D3(BJ) (141 atoms): 2,377 s on 32 vCPUs (Intel Xeon).", "rev-vdW-DF2 single point in our DFT code, with a search for lower electronic states, 2 runs (141 to 156 atoms): 42 to 48 s each on 16 vCPUs (AMD EPYC).", "RPBE single point in our DFT code, with a search for lower electronic states, 2 runs (141 to 156 atoms): 34 to 83 s each on 16 vCPUs (AMD EPYC, Intel Xeon).", "HSE06-D3(BJ) single point in our DFT code, with a search for lower electronic states (141 atoms): 18 s on one H200.", "ωB97M-V single point in our DFT code, with a search for lower electronic states (141 atoms): 32 s on one H200.", "search for low forms with the learned potential PET-MAD and D3(BJ) (156 atoms): 2,205 s on 16 vCPUs (AMD EPYC).", "HSE06-D3(BJ) single point in our DFT code, with a search for lower electronic states (156 atoms): 432 s on 16 vCPUs (AMD EPYC 9755).", "ωB97M-V single point in our DFT code, with a search for lower electronic states (156 atoms): 773 s on 16 vCPUs (AMD EPYC).", "search for a molecule's low forms with the learned potential OrbMol-v2, 2 runs (2 to 17 atoms): 16 to 43 s each on 8 vCPUs (AMD EPYC).", "r²SCAN+rVV10 relaxation of a molecule in our DFT code, with the learned potential OrbMol-v2 choosing the steps, 2 runs (2 to 17 atoms): 12 to 22 s each on 16 vCPUs (AMD EPYC).", "r²SCAN+rVV10 single point of a molecule in our DFT code, with a search for lower electronic states, 2 runs (2 to 17 atoms): 32 to 51 s each on 8 vCPUs (AMD EPYC).", "rev-vdW-DF2 single point of a molecule in our DFT code, with a search for lower electronic states, 2 runs (2 to 17 atoms): 18 to 31 s each on 8 vCPUs (AMD EPYC).", "RPBE single point of a molecule in our DFT code, with a search for lower electronic states, 2 runs (2 to 17 atoms): 9 to 18 s each on 8 vCPUs (AMD EPYC).", "HSE06-D3(BJ) single point of a molecule in our DFT code, with a search for lower electronic states (17 atoms): 17 s on one H200.", "ωB97M-V single point of a molecule in our DFT code, with a search for lower electronic states (17 atoms): 19 s on one H200.", "HSE06-D3(BJ) single point of a molecule in our DFT code, with a search for lower electronic states (2 atoms): 19 s on 8 vCPUs (AMD EPYC).", "ωB97M-V single point of a molecule in our DFT code, with a search for lower electronic states (2 atoms): 66 s on 8 vCPUs (AMD EPYC)."]}